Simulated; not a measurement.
{"formula": "Gd3FeO6", "space_group": "Cmc2_1", "property": "electronic permittivity and Born charges", "method": {"name": "HSE06 perturbation theory, with the ions held, on the structure from r²SCAN+U (U = 2.5 eV on Fe), in its magnetic order and averaged over that order's domains", "program": "dft", "known_error": "In our tests of HSE06 on 15 magnetic insulators, beside four in which it gave no value or didn't finish, the electronic permittivity was typically 6% from the measured one, and no crystal's mean error was much over 10%, except in two compounds of Eu, whose values were 20 and 51% too high."}, "notes": ["The indices and the reflectance, at normal incidence, hold well below the gap and above the vibrations, and the polarisability is by Clausius and Mossotti's relation. A single permittivity is a mean over directions, and the single index and the reflectance follow from the mean electronic permittivity. The principal indices are listed lowest first, and the birefringence is their spread.", "Tensors have x along a and y in the plane of a and b, and a Born tensor is that of the atom at its site's listed position, with a row for each direction of the field. An element's sites are numbered in the structure's order.", "The structure's stability wasn't tested in HSE06.", "The remaining notes are on the crystal's structure and ground state.", "In our tests on oxides, the gap in r²SCAN with a U missed measured ones by 0.5 eV on average, and was about as often too wide as too narrow.", "r²SCAN+U can choose the wrong magnetic order, or give one to a crystal that really has none."], "caution": "Some of these results are doubtful; see the notes after them.", "structure": {"cell": {"a": 8.974, "b": 11.26, "c": 5.505}, "sites": [["Gd", "4a", 0, 0.1031, 0], ["Gd", "8b", 0.1927, 0.3943, 0.0451], ["Fe", "4a", 0, 0.3081, 0.5762], ["O", "4a", 0, 0.284, 0.2372], ["O", "4a", 0, 0.4605, 0.7251], ["O", "8b", 0.1571, 0.2372, 0.7536], ["O", "8b", 0.1603, 0.0152, 0.2734]], "relaxed_in": "r²SCAN+U (U = 2.5 eV on Fe)", "starting_structure": "a calculated one from the Materials Project"}, "values": {"electronic_permittivity": 4.08, "refractive_index": 2.02, "principal_refractive_indices": [2.005, 2.006, 2.052], "birefringence": 0.047, "reflectance_below_the_gap": 0.114, "electronic_polarisability_Å3_per_formula_unit": 16.8, "electronic_permittivity_tensor": [[4.02, 0, 0], [0, 4.02, 0], [0, 0, 4.21]], "born_charges_e": [{"site": "Gd1", "mean": 3.81, "tensor": [[3.59, 0, 0], [0, 3.86, -0.21], [0, -0.07, 3.99]]}, {"site": "Gd2", "mean": 3.93, "tensor": [[4.06, 0.36, 0.32], [0.21, 3.83, -0.04], [0.06, -0.08, 3.88]]}, {"site": "Fe", "mean": 2.72, "tensor": [[2.38, 0, 0], [0, 2.53, -0.06], [0, 0.06, 3.26]]}, {"site": "O1", "mean": -2.46, "tensor": [[-2.0, 0, 0], [0, -2.17, -0.06], [0, -0.09, -3.21]]}, {"site": "O2", "mean": -2.26, "tensor": [[-2.09, 0, 0], [0, -2.65, -0.01], [0, 0, -2.02]]}, {"site": "O3", "mean": -2.3, "tensor": [[-2.36, 0.42, -0.11], [0.49, -2.38, -0.14], [-0.02, -0.13, -2.15]]}, {"site": "O4", "mean": -2.54, "tensor": [[-2.64, -0.11, -0.21], [-0.06, -2.24, -0.14], [-0.13, -0.15, -2.74]]}]}, "ground_state": {"method": "r²SCAN+U", "program": "dft", "energy_above_hull_meV_per_atom": 9, "magnetic_order": "ferrimagnetic", "kind_of_order_is_decided_in_this_method": false}, "notes_on_the_results": {"notes": ["Those differ slightly, which adds to the error of any difference between the runs, and can by itself fail a check.", "The field's k-mesh was a little too coarse. So HSE06's response is corrected by half of the change that PBEsol+U shows from that mesh to a converged one, since HSE06's electronic permittivity changed by about that share in our tests. Uncorrected, the mean electronic permittivity is 4.01.", "The remaining notes are on the crystal's structure and ground state.", "The magnetic order is undecided, since the lowest states are too close to rank with confidence.", "The gap depends on the order: in r²SCAN+U and on the same k-points, another state, with opposed spins and no net moment, has a gap that is 0.09 eV wider."]}, "run_times": {"this_property": ["HSE06 single point (20 atoms, 8 k-points, spin-polarised): 38 s on 16 vCPUs (Intel Xeon).", "HSE06 DFPT permittivity and Born charges with their ground state (20 atoms, 8 k-points, spin-polarised): 16 min on 16 vCPUs (Intel Xeon).", "PBEsol+U single point (20 atoms, 30 k-points, spin-polarised): 49 s on 4 vCPUs (Intel Xeon Platinum 8488C).", "PBEsol+U single point (20 atoms, 147 k-points, spin-polarised): 28 s on 16 vCPUs (Intel Xeon).", "PBEsol+U single point with band energies, 3 runs (20 atoms, 147 k-points, spin-polarised): from 37 s (bands at 17 k-points) to 82 s (bands at 79 k-points) on 16 vCPUs (Intel Xeon), summing to 2.7 min.", "PBEsol+U DFPT permittivity and Born charges with their ground state (20 atoms, 8 k-points, spin-polarised): 1.8 min on 16 vCPUs (Intel Xeon).", "PBEsol+U DFPT permittivity and Born charges with their ground state (20 atoms, 54 k-points, further k-points of its own for the field's response, spin-polarised): 2.4 min on 16 vCPUs (Intel Xeon).", "Together these used 6.6 vCPU-hours."]}}